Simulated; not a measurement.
{"property": "formation energy and charge levels of a defect in a 2D semiconductor or insulator", "host": "monolayer InSe (GaSe type)", "formula": "InSe", "defect": "an adatom of Sn", "symbol": "Sn_ad", "series": ["Adatoms on monolayer InSe, with what is put in changing", "Monolayers with Sn as an adatom, with the host changing"], "method": "Plane-wave PAW DFT in our DFT code, on a free-standing monolayer that repeats only in its plane, with no symmetry and no vibrations. r²SCAN+rVV10 made 129 rough relaxations in a cell of 36 sites at one k-point, from different sites, remade bonds, random moves and net spins, and from the lowest neutral shapes among 120 relaxations in the learned potential PET-MAD and in another. r²SCAN+rVV10 relaxed the lowest few at each charge in the main cell of 144 sites at Γ, and HSE06, which has no dispersion here, relaxed the lowest few of those, and each charge's shape at the next. r²SCAN+rVV10 also tried HSE06's lowest. rev-vdW-DF2 relaxed only r²SCAN+rVV10's lowest, or failing that HSE06's. Each of these three functionals has its own lattice, which is held. Forces were brought under 0.025 eV/Å. The charges from −2 to +2 were tried. The screened hybrid is a single point on HSE06's structure. It is r²SCAN with a share of exact exchange that follows the sheet's calculated screening, from 14% at short range to 100% at long range. Spin–orbit coupling is only in the values that name it, which are single points with any moment along the normal. Each listed charge's lowest state in the main cell was tested by our DFT code's search for lower electronic states. A charged cell is corrected to a lone defect by our own form of the dielectric-slab correction (after Komsa and others, Phys. Rev. X 4, 031044), with r²SCAN+rVV10's static polarisabilities and the far atoms' potentials.", "lab_check_and_known_error": "This kind missed its lab check for levels, sites and ionisation energies, and passed it for the type of doping. The levels were measured by tunnelling in Mo and W dichalcogenides on substrates, while these sheets are free, and are themselves uncertain by 0.1 to 0.35 eV. With spin–orbit shifts added, HSE06's one-electron levels missed 21 measured depths by 0.30 eV on average (14% of the gap, against a mark of 10%), mostly by being shallower, and ordered 87% of clearly different pairs rightly. Its charge transition levels missed 12 by 0.29 eV (15%), the screened hybrid's by 0.27 (14%), and both ordered only 55% rightly. HSE06 had the measured type of doping in 24 of 26 cases, and the site, shape or spin in 10 of 14, some of them measured on thicker crystals, and two hosts' ionisation energies missed by 3% on average. Before doubtful measurements were set aside those were 25 of 29, 10 of 15 and, for three hosts, 6%. No formation energy was checked against a measurement. In r²SCAN+rVV10, and mostly in Mo and W dichalcogenides, a cell about twice as large moved formation energies and levels by 0.02 eV on average (under 1% of the mean energy or gap), though a shallow carrier's can move by 0.2. In that functional VASP repeated 49 formation energies to 0.02 eV on average (0.7% of their mean size), and 99 levels to under 0.01 eV (0.3% of the gap). In 59 cases from across this kind, a search with three times the starts found an HSE06 state that was over 0.1 eV lower (4% of a typical gap) at 10 of 195 charges, by up to 0.85 eV, though at none in a Mo or W dichalcogenide.", "definitions": "A defect counts as named while its guests stay near their sites and no other atom leaves its own by most of a bond. Other defects of the same atoms, such as swaps, weren't searched in full. Charge transition levels are thermodynamic, between the lowest shapes and spins found at each charge, and include the weakly screened energy of charging a sheet in vacuum. Of the band gaps, only the screened hybrid's and G₀W₀'s have that energy too, so a level just beyond another method's edge (a negative depth) can be inside a free sheet's gap. The screened hybrid's depths can be a few tenths of an eV too large, as its gap is mostly wider than G₀W₀'s and lacks spin–orbit coupling. A substrate or a dielectric would narrow the gap, and make donors and acceptors shallower. A carrier spreads over the cell if its mean weight on the outer half of the atoms is over 60% of that on all. A charge that is only such a carrier isn't counted, and a method that doesn't hold a charge has no value for its levels. A defect that is positive at mid-gap acts as a donor, and one that is negative as an acceptor, while a neutral one may still be a deep trap. There two charges are given where a level lies within 0.1 eV, and a neutral defect's spread carrier counts as given up. The screening length is 2π times the in-plane polarisability. One-electron levels are Kohn–Sham eigenvalues above that method's valence band, aligned by the far atoms with no charge correction. They're among the ten bands on either side of the last filled one, less those that spread over the cell. Without spin or spin–orbit coupling each holds two electrons. HSE06's solid reservoirs have r²SCAN+rVV10's cells, which are scaled to its own minimum unless they hold layers, chains or molecules. In a limit that is rich in one of the host's elements, the monolayer sets the other's, and no further compound is considered. A method in which the monolayer is unstable against its elements has no such limits. Heights count from the bent sheet, and nearest atoms are in Å from the defect's middle, with z along the normal. Moments are Hirshfeld's. A small v is a vacancy.", "notes": ["At the charge -2 the atoms ended in HSE06 as another defect than when neutral, or didn't settle, so the levels and the stable charges leave it out."], "host_values": {"lattice_constants_Å": {"HSE06": [4.039], "r²SCAN+rVV10": [4.007], "rev-vdW-DF2": [4.049]}, "bonds_in_HSE06_Å": {"In–Se": [2.65], "In–In": [2.8]}, "band_gap_eV": {"HSE06": 2.27, "screened hybrid": 3.18, "r²SCAN+rVV10": 2.07, "rev-vdW-DF2": 1.46, "r²SCAN+rVV10 with spin–orbit coupling": 2.05, "G₀W₀ from r²SCAN, on HSE06's structure": 3.02}, "valence_band_from_the_vacuum_eV": {"HSE06": -6.43, "screened hybrid": -6.95, "r²SCAN+rVV10": -6.27, "rev-vdW-DF2": -6.16, "r²SCAN+rVV10 with spin–orbit coupling": -6.24}, "static_screening_length_in_r²SCAN+rVV10_Å": 40.1, "carriers_trapped_by_the_perfect_sheet": {"about": "In the same cells and methods, the sheet with no defect was searched for a pair of holes or of electrons that traps itself, from joined atoms and broken bonds, and in HSE06 for a single carrier, from a few distortions. A positive depth means that they are lower trapped than in the band, and a negative one that the state is metastable. No barrier to trapping was calculated, and none of this was checked against a measurement.", "states": [{"carriers": "a hole", "structure_in_HSE06": "No bond is made or broken. The largest moment is 0.09 μB, on Se.", "transition": "(+1/0)", "above_the_valence_band_eV": {"HSE06": -0.24, "screened hybrid": 0.2}}, {"carriers": "two holes", "structure_in_HSE06": "One In lies 1.09 Å outwards from a site of In, with 3 Se at 2.52 Å. One In lies 1.09 Å outwards from a site of In, with 3 Se at 2.52 Å. Those two sites are 2.80 Å apart, one above the other.", "transition": "(+2/0)", "above_the_valence_band_eV": {"HSE06": -0.41, "screened hybrid": -0.05, "r²SCAN+rVV10": -0.74}}]}, "formation_energy_eV_per_formula_unit": {"HSE06": -1.29, "r²SCAN+rVV10": -1.2, "rev-vdW-DF2": -0.89}}, "formation_energy_when_neutral_eV": {"from α-Sn": {"HSE06": 2.21, "r²SCAN+rVV10": 2.22, "rev-vdW-DF2": 1.75}}, "energy_released_as_the_free_neutral_atom_joins_the_sheet_eV": {"HSE06": 0.95, "r²SCAN+rVV10": 1.24, "rev-vdW-DF2": 1.54}, "charge_with_the_Fermi_level_at_mid_gap": {"HSE06": "+1", "screened hybrid": "+1", "r²SCAN+rVV10": "+1", "rev-vdW-DF2": "+1"}, "charges_stable_within_the_gap": {"HSE06": [2, 1, 0], "screened hybrid": [2, 1, 0, -1]}, "charge_transition_levels": [{"transition": "(+2/+1)", "from_the_vacuum_eV": {"HSE06": -5.9, "screened hybrid": -6.04, "r²SCAN+rVV10": -5.96, "rev-vdW-DF2": -5.89, "r²SCAN+rVV10 with spin–orbit coupling": -5.97}, "above_the_valence_band_eV": {"HSE06": 0.53, "screened hybrid": 0.9, "r²SCAN+rVV10": 0.31, "rev-vdW-DF2": 0.27, "r²SCAN+rVV10 with spin–orbit coupling": 0.27}, "below_the_conduction_band_eV": {"HSE06": 1.74, "screened hybrid": 2.28, "r²SCAN+rVV10": 1.76, "rev-vdW-DF2": 1.19, "r²SCAN+rVV10 with spin–orbit coupling": 1.78}}, {"transition": "(+1/0)", "from_the_vacuum_eV": {"HSE06": -4.96, "screened hybrid": -4.96, "r²SCAN+rVV10": -5.0, "rev-vdW-DF2": -5.28, "r²SCAN+rVV10 with spin–orbit coupling": -4.99}, "above_the_valence_band_eV": {"HSE06": 1.47, "screened hybrid": 1.99, "r²SCAN+rVV10": 1.27, "rev-vdW-DF2": 0.88, "r²SCAN+rVV10 with spin–orbit coupling": 1.25}, "below_the_conduction_band_eV": {"HSE06": 0.79, "screened hybrid": 1.19, "r²SCAN+rVV10": 0.8, "rev-vdW-DF2": 0.59, "r²SCAN+rVV10 with spin–orbit coupling": 0.79}}, {"transition": "(0/-1)", "from_the_vacuum_eV": {"HSE06": -3.98, "screened hybrid": -4.08, "r²SCAN+rVV10": -4.04, "r²SCAN+rVV10 with spin–orbit coupling": -4.05}, "above_the_valence_band_eV": {"HSE06": 2.46, "screened hybrid": 2.87, "r²SCAN+rVV10": 2.23, "r²SCAN+rVV10 with spin–orbit coupling": 2.19}, "below_the_conduction_band_eV": {"HSE06": -0.19, "screened hybrid": 0.31, "r²SCAN+rVV10": -0.16, "r²SCAN+rVV10 with spin–orbit coupling": -0.14}}], "agreement_of_the_methods": "HSE06, r²SCAN+rVV10 and rev-vdW-DF2 agree on the sign of the formation energy from the elements, and span 0.47 eV, or 21% of the largest. HSE06, screened hybrid, r²SCAN+rVV10 and rev-vdW-DF2 agree on its charge at mid-gap. From the vacuum, the 4 functionals' (+2/+1) levels span 0.15 eV, or 7% of HSE06's gap. From the vacuum, the 4 functionals' (+1/0) levels span 0.32 eV, or 14% of HSE06's gap. From the vacuum, the 3 functionals' (0/-1) levels span 0.10 eV, or 4% of HSE06's gap.", "states": [{"charge": 2, "method": "HSE06", "net_spin_μB": 0, "structure": "One Sn lies 1.70 Å beyond the sheet's outer plane of atoms, in line with a site of In along the normal, with 3 Se at 2.81 Å and 1 In at 3.33 Å. The sheet bends by 0.2 Å across the cell.", "Bader_charges_e": ["Sn +1.06"], "one_electron_levels_in_the_gap_eV": {"HSE06": ["2.11 (×3): empty, 38% on In, 36% on Se, 26% on Sn"], "r²SCAN+rVV10 with spin–orbit coupling": ["1.65 (×2): empty", "1.84 (×2): empty", "1.88 (×2): empty"]}, "charge_correction_eV": 2.89, "nearest_atoms": ["Sn 0.00 0.00 4.16", "Se 1.90 -1.10 2.40", "Se 0.00 2.20 2.41", "Se -1.90 -1.10 2.41", "In -0.01 0.00 0.83"], "next_states_found": [{"higher_by_eV": {"HSE06": 0.01}, "net_spin_μB": 0, "structure": "One Sn lies 1.63 Å beyond the sheet's outer plane of atoms, in a hollow, with 3 Se at 2.80 Å. The sheet bends by 0.1 Å across the cell."}]}, {"charge": 1, "method": "HSE06", "net_spin_μB": 1, "structure": "One Sn lies 1.99 Å beyond the sheet's outer plane of atoms, bridging two atoms, with 2 Se at 2.83 Å.", "largest_moments_μB": ["Sn 0.76"], "Bader_charges_e": ["Sn +0.63"], "one_electron_levels_in_the_gap_eV": {"HSE06": ["1.07: up, filled, 71% on Sn, 18% on Se, 11% on In"], "r²SCAN+rVV10 with spin–orbit coupling": ["1.05: filled"]}, "charge_correction_eV": 0.74, "nearest_atoms": ["Sn 0.00 0.00 4.56", "Se 0.99 1.66 2.50", "Se -0.95 -1.69 2.50", "In 1.16 -0.67 1.16", "Se -3.02 1.74 2.64", "Se 3.06 -1.77 2.60"]}, {"charge": 0, "method": "HSE06", "net_spin_μB": 0, "structure": "One Se lies 0.87 Å outwards and 0.72 Å sideways from a site of Se, with 1 Sn at 2.66 Å and 2 In at 2.66 and 2.73 Å. From it, that site's other neighbours are 1 In at 3.75 Å. One Sn lies 1.76 Å beyond the sheet's outer plane of atoms, in a hollow, with 3 Se at 2.66, 2.75 and 2.86 Å. Of the host's atoms, these have drawn together: In–In from 4.04 to 2.90 Å. Of the host's atoms, these have drawn apart: In–Se from 2.65 to 3.26 Å.", "Bader_charges_e": ["Se -0.80", "Sn +0.92"], "one_electron_levels_in_the_gap_eV": {"HSE06": ["0.06: filled, 65% on Se, 34% on In", "0.96: filled, 58% on In, 37% on Se, 5% on Sn"], "r²SCAN+rVV10 with spin–orbit coupling": ["0.06 (×2): filled", "0.92 (×2): filled"]}, "nearest_atoms": ["Se -1.14 0.53 3.51", "Sn 1.14 -0.53 4.39", "In -0.64 2.24 1.45", "In -1.67 -1.23 1.58", "In -3.53 2.34 1.26", "Se 2.22 0.95 2.34", "Se 0.49 -2.58 2.50", "In 2.53 -1.40 1.18", "Se -5.53 1.09 2.57", "Se 0.19 4.49 2.67", "Se -3.70 -2.50 2.68"], "next_states_found": [{"higher_by_eV": {"HSE06": 0.35}, "net_spin_μB": 2, "structure": "One Sn lies 2.15 Å beyond the sheet's outer plane of atoms, bridging two atoms, with 2 Se at 2.80 and 2.93 Å."}, {"higher_by_eV": {"HSE06": 0.37}, "net_spin_μB": 2, "structure": "One Sn lies 2.04 Å beyond the sheet's outer plane of atoms, bridging two atoms, with 2 Se at 2.84 Å."}]}, {"charge": -1, "method": "HSE06", "net_spin_μB": 1, "structure": "One Se lies 0.87 Å outwards and 0.72 Å sideways from a site of Se, with 2 In at 2.67 Å and 1 Sn at 2.68 Å. From it, that site's other neighbours are 1 In at 3.75 Å. One Sn lies 2.09 Å beyond the sheet's outer plane of atoms, bridging two atoms, with 2 Se at 2.68 and 2.74 Å. Of the host's atoms, these have drawn together: In–In from 4.04 to 2.89 Å. Of the host's atoms, these have drawn apart: In–Se from 2.65 to 3.26 Å.", "largest_moments_μB": ["Sn 0.68", "In 0.05"], "Bader_charges_e": ["Se -0.81", "Sn +0.51"], "one_electron_levels_in_the_gap_eV": {"HSE06": ["0.07: up, filled, 65% on Se, 34% on In", "0.13: up, filled, 62% on Se, 34% on In", "1.12: up, filled, 58% on In, 37% on Se, 5% on Sn", "1.83: up, filled, 63% on Sn, 20% on Se, 17% on In", "0.08: down, filled, 65% on Se, 34% on In", "0.15: down, filled, 61% on Se, 33% on In, 6% on Sn", "1.14: down, filled, 58% on In, 38% on Se"], "r²SCAN+rVV10 with spin–orbit coupling": ["0.01 (×2): filled", "0.07 (×2): filled", "0.13 (×2): filled", "1.09 (×2): filled", "1.72: filled"]}, "charge_correction_eV": 0.67, "nearest_atoms": ["Se -1.18 0.20 3.59", "Sn 1.18 -0.20 4.80", "In -0.72 1.85 1.53", "In -1.62 -1.67 1.73", "In -3.59 1.95 1.31", "Se 2.17 0.61 2.38", "Se 0.40 -3.07 2.74", "Se -5.62 0.70 2.60", "In 2.32 -1.84 1.41", "Se 0.10 4.13 2.72", "Se -3.78 -2.91 2.71"], "next_states_found": [{"higher_by_eV": {"HSE06": 0.12}, "net_spin_μB": 1, "structure": "One Se lies 1.18 Å outwards and 0.82 Å sideways from a site of Se, with 1 Sn at 2.59 Å and 2 In at 2.76 and 2.83 Å. From it, that site's other neighbours are 1 In at 3.78 Å. One Sn lies 1.87 Å beyond the sheet's outer plane of atoms, with 3 Se at 2.59, 2.81 and 2.88 Å. Around a taken site of Se, In–In has closed from 4.04 to 3.41 Å. Of the host's atoms, these have drawn together: In–In from 4.04 to 2.99 Å and In–In from 4.04 to 3.22 Å."}]}], "lowest_neutral_shapes_of_the_search": [{"method": "r²SCAN+rVV10, roughly, in the small cell", "above_the_lowest_eV": 0.0, "net_spin_μB": 0, "structure": "One Sn lies 1.70 Å beyond the sheet's outer plane of atoms, in a hollow, with 3 Se at 2.70, 2.75 and 2.83 Å. Of the host's atoms, these have drawn together: In–In from 4.01 to 2.91 Å. Of the host's atoms, these have drawn apart: In–Se from 2.64 to 3.14 Å and In–Se from 2.64 to 3.49 Å."}, {"method": "r²SCAN+rVV10, roughly, in the small cell", "above_the_lowest_eV": 0.36, "net_spin_μB": 2, "structure": "One Sn lies 2.16 Å beyond the sheet's outer plane of atoms, bridging two atoms, with 2 Se at 2.78 and 2.95 Å."}, {"method": "r²SCAN+rVV10, roughly, in the small cell", "above_the_lowest_eV": 0.41, "net_spin_μB": 0, "structure": "One Se lies 0.85 Å outwards and 1.13 Å sideways from a site of Se, with 1 Sn at 2.64 Å and 2 In at 2.69 Å. From it, that site's other neighbours are 1 In at 3.95 Å. One Sn lies 1.37 Å beyond the sheet's outer plane of atoms, bridging two atoms, with 1 Se at 2.64 Å and 1 In at 2.81 Å."}, {"method": "r²SCAN+rVV10, roughly, in the small cell", "above_the_lowest_eV": 0.56, "net_spin_μB": 0, "structure": "One Sn lies 1.93 Å beyond the sheet's outer plane of atoms, bridging two atoms, with 2 Se at 2.75 and 2.78 Å."}], "run_times": ["r²SCAN+rVV10 single point in our DFT code (36 atoms): 12 s on 4 vCPUs (AMD EPYC).", "r²SCAN+rVV10 rough relaxations of the search, up to eight in turn, in our DFT code, 23 runs (37 atoms): 74 to 3,768 s each on 4 vCPUs (AMD EPYC 9755).", "relaxations with a learned potential, and not DFT (37 atoms): 11 s on one shared H100.", "relaxations with the learned potential PET-MAD, and not DFT (37 atoms): 90 s on 16 vCPUs (AMD EPYC).", "r²SCAN+rVV10 single point in our DFT code, 7 runs (144 to 145 atoms): 79 to 330 s each on 16 vCPUs (AMD EPYC, AMD EPYC 9755, Intel Xeon 6975P-C).", "r²SCAN+rVV10 relaxation in our DFT code, 13 runs (145 atoms): 211 to 2,376 s each on 16 vCPUs (AMD EPYC 9755, Intel Xeon 6975P-C, Intel Xeon Platinum 8488C).", "r²SCAN+rVV10 relaxation in our DFT code, in which at least one calculation stopped for want of memory, 2 runs (145 atoms): 451 to 506 s each on 16 vCPUs (AMD EPYC 9755, Intel Xeon 6975P-C).", "r²SCAN+rVV10 relaxation in our DFT code, 2 runs (145 atoms): 21 to 22 s each on one H100.", "HSE06 single point in our DFT code (144 atoms): 15 s on one H200.", "HSE06 relaxation in our DFT code, 19 runs (145 atoms): 16 to 58 s each on one H100.", "HSE06 search for a lower electronic state in our DFT code, 6 runs (145 atoms): 50 to 63 s each on one H100.", "r²SCAN+rVV10 search for a lower electronic state in our DFT code, 7 runs (145 atoms): 349 to 817 s each on 16 vCPUs (AMD EPYC 9755, Intel Xeon 6975P-C).", "screened hybrid single point in our DFT code (144 atoms): 53 s on one H200.", "screened hybrid single point with a search for a lower electronic state in our DFT code, 5 runs (145 atoms): 72 to 179 s each on one H100.", "rev-vdW-DF2 single point in our DFT code (144 atoms): 48 s on 16 vCPUs (AMD EPYC).", "rev-vdW-DF2 relaxation with a search for a lower electronic state in our DFT code, 5 runs (145 atoms): 191 to 1,257 s each on 16 vCPUs (AMD EPYC 9755, Intel Xeon 6975P-C).", "r²SCAN+rVV10 spin–orbit single point in our DFT code (144 atoms): 18 s on one H200.", "r²SCAN+rVV10 spin–orbit single point with a search for a lower electronic state in our DFT code, 5 runs (145 atoms): 19 to 56 s each on one H100."]}